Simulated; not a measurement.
{"formula": "SiO2", "space_group": "P3_221", "property": "point defect", "of": {"defect": "interstitial H"}, "method": {"name": "HSE06 supercell at one k-point, with the atoms relaxed from where r²SCAN left them after a search in PBEsol, and corrected for its size, with r²SCAN's changes of energy in a larger supercell of 162 atoms", "program": "VASP 6.6.1, with our DFT code for the band gap and the permittivities, and pydefect 0.10.1 for the correction", "known_error": "Hydrogen's levels were 0.09 eV from measured ones on average in eight semiconductors, though in wide gaps it came out deep where a shallow state is also seen; those tests had no larger supercell and no relaxation in the hybrid."}, "notes": ["Charges from +1 to −1 were calculated, in a supercell of 72 atoms whose images lie 9.8 Å apart. There, at one mean-value k-point, away from Γ, VASP relaxed twelve defect structures with PBEsol, and then, with r²SCAN, the best at each charge that the defect held. A relaxation stops, often at its first step in the second functional, once it is predicted to gain under 4 meV more in the first or 8 meV in the second, and that gain is counted. One that runs out of steps may have up to 50 meV left. The size correction (after Kumagai and Oba) uses a static permittivity of 4.4 to 4.6 by axis.", "Only the nearest neighbours are listed, so longer bonds may be left out.", "The remaining notes are on the crystal's structure and ground state.", "The gap in r²SCAN is typically 20 to 30% too narrow, by our tests."], "caution": "Some of these results are doubtful; see the notes after them.", "values": {"host_band_gap_eV": 7.81, "stable_charges": [1, -1], "transition_levels": [{"charges": "+1/-1", "above_valence_band_eV": 5.08, "below_conduction_band_eV": 2.73}]}, "structure": {"cell": {"a": 4.923, "c": 5.418}, "sites": [["Si", "3a", 0.4693, 0, "2/3"], ["O", "6c", 0.1448, 0.7315, 0.5483]], "relaxed_in": "r²SCAN", "starting_structure": "a measured one from the Crystallography Open Database"}, "ground_state": {"method": "r²SCAN", "program": "our DFT code", "energy_above_hull_meV_per_atom": 0, "magnetic_order": "none"}, "notes_on_the_results": {"notes": ["VASP then relaxed the perfect cell and three of the defect's structures in HSE06, on the same lattice. The perfect cell's atoms moved by up to 0.02 Å, which gained 0.05 eV, and the defect's structures were given the same moves beforehand. The valence-band top is the perfect cell's highest level, moved by r²SCAN's step from its k-point to the true top. The gap of 7.81 eV is HSE06's by our DFT code on r²SCAN's structure, plus the 0.03 eV by which relaxing widened it at the cell's k-point.", "With r²SCAN, VASP also relaxed the states that are stable or nearly so in a larger supercell, of 162 atoms whose images lie 13.8 Å apart, and corrected them likewise. That changed their energies by −0.02 eV at +1, −0.02 eV at 0 and −0.05 eV at −1. HSE06 wasn't run in that cell, and its energies at those charges are given the same changes.", "As the Fermi level rises through the gap, the defect's charge goes from +1 to −1. (+1/−1) lies 5.08 eV above the valence-band top and 2.73 eV below the conduction-band bottom. It takes more than one electron at once (negative U), and there the charge 0 lies 0.42 eV higher.", "Counting from the valence-band top, the study from r²SCAN's energies, in HSE06's gap of 7.78 eV on r²SCAN's structure, has (+1/−1) at 5.04 eV.", "At a charge of +1, it has 1 O at 0.98 Å. At a charge of −1, it has 1 Si at 1.52 Å.", "The defect's own relaxation in HSE06 gained 0.03 eV at +1, 0.01 eV at 0 and 0.01 eV at −1.", "From H₂ gas at 1000 K and 1 bar, whatever else that would form, H⁺ costs −2.05 eV with the Fermi level at the valence-band top.", "The following capture's numbers are only for information, and aren't settled, since one of its two states isn't counted as stable. At a charge of −1 the defect can capture a hole from the valence-band top, which frees 4.66 eV. The atoms then move, by 4.2 amu^½ Å in mass-weighted distance, and give 2.62 eV to phonons, so the emission peaks at 2.04 eV. Of that relaxation, 0.39 eV is the correction for the cell's size, mostly for the ions' polarisation beyond it. The motion and its forces are only those within the cell. By the forces that set off that motion, the phonons' mean energy is 85 meV, and so the Huang–Rhys factor is 31. That makes the band 1.11 eV wide at half its height in the cold, and 1.15 eV at 300 K. The two states' parabolas cross 0.40 eV up, which is the classical barrier to capture without light. Any error in HSE06's gap passes into these energies. This capture is at the level (0/−1), 4.66 eV above the valence-band top and 3.15 eV below the conduction-band bottom. That isn't among the levels above, since the state at a charge of 0 misses being stable by 0.42 eV where it comes nearest. In that state, with one unpaired electron and 72% of the atoms' spin on one H, it has 8 O at 2.34 to 2.70 Å and 4 Si at 2.45 to 2.82 Å.", "HSE06 often makes so wide a gap too narrow, by a few tenths of an eV or, in the widest, by over 2 eV, so levels may lie further from one edge or both than is given, and one just inside the true gap may be missed."]}, "run_times": {"this_property": ["Our DFT code, r²SCAN single point (9 atoms, 5×5×5 k-mesh): 3 s on 4 vCPUs (AMD EPYC).", "Our DFT code, HSE06 single point with band energies (9 atoms, 4×4×4 k-mesh, bands at 3 k-points): 11 s on 16 vCPUs (AMD EPYC).", "Our DFT code, r²SCAN single point with band energies (9 atoms, 180 k-points, bands at 4 k-points): 4 s on 4 vCPUs (AMD EPYC).", "Our DFT code, r²SCAN DFPT Γ-point phonons, permittivity and Born charges with their ground state (9 atoms, 5×5×5 k-mesh, 5×5×5 k-mesh for the density and further k-points of its own for the field's response): 11 s on 16 vCPUs (AMD EPYC).", "pydefect, finite-size charge corrections, 17 runs: 1 to 3 s each on 4 vCPUs, summing to 35 s.", "Its runs, timed or not, include those on the perfect crystal, and the semilocal search for the defect's structures."]}}